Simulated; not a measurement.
{"formula": "Y5Sb4As", "space_group": "I4/mmm", "property": "plasma frequency and Fermi velocity", "method": {"name": "r²SCAN+rVV10", "program": "The DFT code and BoltzTraP2 26.3.1", "known_error": "In our tests on 28 metals, its plasma frequencies missed the measured ones by 13% in the median and were mostly too high, most of all in the magnets Fe and FeSn, at 1.7 and 2.6 times the measured."}, "notes": ["BoltzTraP2 interpolated the bands from 8514 irreducible k-points. The sums over the Fermi surface are at 300 K, without spin–orbit coupling. The plasma frequency is Drude's, unscreened. All electrons are taken to have one mean free path λ, which isn't calculated. Correlations that make electrons heavier are left out."], "structure": {"cell": {"a": 4.325, "c": 30.535}, "sites": [["Y", "2a", 0, 0, 0], ["Y", "4e", 0, 0, 0.2002], ["Y", "4e", 0, 0, 0.4049], ["Sb", "4e", 0, 0, 0.0993], ["Sb", "4e", 0, 0, 0.3018], ["As", "2b", 0, 0, 0.5]], "relaxed_in": "r²SCAN+rVV10", "starting_structure": "a calculated one from the Alexandria database"}, "values": {"plasma_frequency_eV": 1.87, "rms_fermi_velocity_1e5_m_per_s": 5.97, "resistivity_times_mean_free_path_1e-16_ohm_m2": 87.4, "lowest_plasma_frequency_eV": 1.84, "highest_plasma_frequency_eV": 1.92, "resistivity_times_mean_free_path_along_best_axis_1e-16_ohm_m2": 83.2, "resistivity_times_mean_free_path_along_worst_axis_1e-16_ohm_m2": 89.6}, "ground_state": {"method": "r²SCAN+rVV10", "program": "dft", "energy_above_hull_meV_per_atom": 25, "magnetic_order": "none"}, "notes_on_the_results": {"notes": ["The plasma frequency is 1.84 eV in the ab plane and 1.92 along c, with a root mean square of 1.87. On their own k-mesh, these sums have 0.11 states per eV and atom at the Fermi level.", "The resistivity times λ is 89.6 × 10⁻¹⁶ Ω m² in the ab plane and 83.2 along c, with a harmonic mean of 87.4."]}, "run_times": {"this_property": ["r²SCAN+rVV10 single point with band energies, 18 runs (10 atoms, 243 k-points): from 6 s (bands at 35 k-points) to 64 s (bands at 1,703 k-points) on 16 vCPUs, summing to 9.7 min.", "BoltzTraP2, band interpolation and Boltzmann transport, 6 runs (10 atoms, 8 bands): from 4 s (72 irreducible k-points) to 62 s (3,139 irreducible k-points) on 4 vCPUs (AMD EPYC), summing to 94 s.", "BoltzTraP2, band interpolation and Boltzmann transport (10 atoms, 8 bands, 8,514 irreducible k-points): 8.1 min on 32 vCPUs (AMD EPYC).", "Together these used 7.0 vCPU-hours."]}}